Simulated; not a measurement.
{"formula": "SrBiO3", "space_group": "R-3c", "property": "lattice thermal conductivity", "of": {"temperature_K": 300}, "method": {"name": "harmonic phonons by finite displacements in r²SCAN", "program": "Our DFT code for the forces and phonopy 4.13 for the interpolation, with our own scripts for the force constants and sums", "known_error": "In our tests of r²SCAN, 11 of 136 crystals with a measured structure had an imaginary mode, and in 7 crystals whose lowest mode was at 20i to 73i cm⁻¹, VASP's lay within 9 cm⁻¹ of it."}, "notes": ["The electrons are smeared by 0.15 eV, which weakens any anomaly that comes from the Fermi surface.", "In a metal an imaginary mode can depend on the functional: in our test on a compound without moments, one of about 70i cm⁻¹ in r²SCAN was a real 75 in PBEsol.", "The k-points can move a metal's low modes far: in our tests a denser mesh raised one by half in one metal, and made a large imaginary one real in another.", "The vibrations are calculated without spin–orbit coupling, which can shift them with such heavy atoms."], "caution": "Some of these results are doubtful; see the notes after them.", "structure": {"cell": {"a": 6.078, "c": 14.659}, "sites": [["Sr", "6a", 0, 0, 0.25], ["Bi", "6b", 0, 0, 0], ["O", "18e", 0.4115, 0, 0.25]], "relaxed_in": "r²SCAN", "starting_structure": "a calculated one from the Open Quantum Materials Database"}, "values": {"conductivity_W_per_m_K": null}, "ground_state": {"method": "r²SCAN", "program": "our DFT code", "energy_above_hull_meV_per_atom": 48, "magnetic_order": "none"}, "notes_on_the_results": {"notes": ["No conductivity was calculated, since the Boltzmann equation needs every phonon to be real.", "The imaginary modes weren't calculated again with more k-points, although too few can make one where the bands are steep.", "There are imaginary modes at 3 of the 4 wavevectors that were calculated. The lowest calculated mode is 552i cm⁻¹ at Γ. It has 100% of its kinetic energy on O. O moves furthest. So the crystal, as calculated, would distort at 0 K.", "The remaining notes are on the crystal's structure and ground state.", "The crystal lies 48 meV per atom above another structure of this formula, a measured one (COD 1008815) in space group P2_1/c.", "By the formula's charges, its Bi has a partly filled s shell, so in the real crystal those ions may split into two valences and open a gap. In our tests BaBiO₃, SrBiO₃ and BiO₂ were metals with one Bi site, but had gaps in lower forms with two."]}, "run_times": {"this_property": ["Our DFT code, r²SCAN single point (10 atoms, 8×8×8 k-mesh): 22 s on 4 vCPUs (AMD EPYC).", "Our DFT code, r²SCAN single point, 29 runs: from 16 s (10 atoms, 8×8×8 k-mesh) to 2.1 min (20 atoms, 256 k-points) on 16 vCPUs (AMD EPYC), summing to 18 min.", "phonopy, phonon spectrum and thermal properties from given force constants (10 atoms): 1 s on 4 vCPUs (AMD EPYC).", "phonopy, phonon density of states from given force constants (10 atoms): 1 s on 4 vCPUs (AMD EPYC).", "Together these used 4.9 vCPU-hours."]}}